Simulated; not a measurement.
{"formula": "Ti4FeRh5", "space_group": "P4/mmm", "property": "plasma frequency and Fermi velocity", "method": {"name": "r²SCAN", "program": "The DFT code and BoltzTraP2 26.3.1", "known_error": "In our tests on 28 metals, its plasma frequencies missed the measured ones by 13% in the median and were mostly too high, most of all in the magnets Fe and FeSn, at 1.7 and 2.6 times the measured."}, "notes": ["BoltzTraP2 interpolated the bands from 904 irreducible k-points. The sums over the Fermi surface are at 300 K, without spin–orbit coupling. The plasma frequency is Drude's, unscreened. All electrons are taken to have one mean free path λ, which isn't calculated. Correlations that make electrons heavier are left out.", "These are the figures of the magnetic order that is given, and can change much with that order.", "The remaining notes are on the crystal's structure and ground state.", "r²SCAN puts the magnetic metals Cr, Fe and Co too low in energy beside many of their compounds, so one that has been made can seem unstable, most of all where that element is among its competing phases.", "r²SCAN can give a metal moments that are too large, or that the real one lacks, and can choose the wrong order."], "caution": "The crystal's structure or ground state is in some doubt; see the notes after the results.", "structure": {"cell": {"a": 3.155, "c": 14.52}, "sites": [["Ti", "2g", 0, 0, 0.1876], ["Ti", "2g", 0, 0, 0.3972], ["Fe", "1a", 0, 0, 0], ["Rh", "1d", 0.5, 0.5, 0.5], ["Rh", "2h", 0.5, 0.5, 0.0971], ["Rh", "2h", 0.5, 0.5, 0.2966]], "relaxed_in": "r²SCAN", "starting_structure": "a calculated one from the Alexandria database"}, "values": {"plasma_frequency_eV": 4.3, "rms_fermi_velocity_1e5_m_per_s": 3.43, "resistivity_times_mean_free_path_1e-16_ohm_m2": 9.58, "lowest_plasma_frequency_eV": 2.29, "highest_plasma_frequency_eV": 5.01, "resistivity_times_mean_free_path_along_best_axis_1e-16_ohm_m2": 7.09, "resistivity_times_mean_free_path_along_worst_axis_1e-16_ohm_m2": 32.4, "spin_polarisation_of_current_percent": -5}, "ground_state": {"method": "r²SCAN", "program": "dft", "energy_above_hull_meV_per_atom": 69, "magnetic_order": "ferromagnetic", "kind_of_order_is_decided_in_this_method": false}, "notes_on_the_results": {"notes": ["The plasma frequency is 5.01 eV in the ab plane and 2.29 along c, with a root mean square of 4.30.", "The resistivity times λ is 7.09 × 10⁻¹⁶ Ω m² in the ab plane and 32.4 along c, with a harmonic mean of 9.58.", "The mean plasma frequency is 2.96 eV for the majority spin and 3.12 eV for the minority spin, which add in squares. In these sums the two spins have 0.37 and 0.49 states per eV and atom, with root-mean-square velocities of 3.60 and 3.30 × 10⁵ m/s. With one relaxation time, the current's spin polarisation is 5%, in favour of the minority spin.", "The remaining notes are on the crystal's structure and ground state.", "The magnetic order is undecided, since the lowest states are too close to rank with confidence."]}, "run_times": {"this_property": ["r²SCAN single point with band energies, 8 runs (10 atoms, 676 k-points, spin-polarised): from 16 s (bands at 144 k-points) to 31 s (bands at 320 k-points) on 16 vCPUs, summing to 3.3 min.", "BoltzTraP2, band interpolation and Boltzmann transport, 4 runs (10 atoms, 21 bands): from 6 s (144 irreducible k-points) to 14 s (904 irreducible k-points) on 4 vCPUs (Intel Xeon), summing to 37 s.", "Together these used 55 vCPU-minutes."]}}